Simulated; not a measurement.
{"formula": "Zr4Ti2Ga3N3", "space_group": "C2/c", "property": "orbital make-up of the electronic states", "method": {"name": "r²SCAN, with Löwdin's projections of the states", "program": "our DFT code", "known_error": "In our tests on 61 crystals, our DFT code and VASP agreed within 0.05 eV on a centre and 1 point on a share nine times in ten, but another choice of orbitals often changes a share by 10 to 60% of itself, and typically moves a centre by 0.1 eV, or by 0.3 for an early metal's d and 0.7 for a metal's p."}, "notes": ["Our DFT code projects the states on free atoms' orbitals, made orthogonal by Löwdin's method, and our own script averages over energy, so counts and shares are approximate.", "A shell's centre is the mean energy of the middle 80% of its filled states, over all its element's atoms, and its marks are the means around their 10% and 90% points. Its count includes its share of the bonds, so a formally empty shell has one too.", "What a shell has below the lowest energy that is counted, as in the 2s bands of N, O and F, is left out, so its count can be short.", "Energies are from the Fermi level, and states are counted down to −12 eV, or −17 for Ga 4s. A shell may have gaps between its marks, so its centre is a mean and needn't be a level. Weight in a distant band can pull a mark far out, and the centre too.", "Densities of states are of both spins, and are converged to about 5%, except beside narrow peaks and in dips. Those at the Fermi level are averaged over about 0.1 eV, so beside a steep edge they take in its tail.", "The rest of the states lies in shells that aren't named, such as most elements' outer s, or in no orbital, as between the atoms. Most metals' empty p shells aren't projected on, so their neighbours' counts and shares take in part of that weight."], "values": {"filled_shells": {"Zr 4d": {"electrons_per_atom": 2.8, "centre_eV": -2.94, "lower_mark_eV": -6.1, "upper_mark_eV": -0.6}, "Ti 3d": {"electrons_per_atom": 2.7, "centre_eV": -2.49, "lower_mark_eV": -5.8, "upper_mark_eV": -0.4}, "Ga 4s": {"electrons_per_atom": 1.2, "centre_eV": -6.45, "lower_mark_eV": -9.0, "upper_mark_eV": -3.5}, "Ga 4p": {"electrons_per_atom": 2.3, "centre_eV": -2.74, "lower_mark_eV": -6.9, "upper_mark_eV": -1.1}, "N 2p": {"electrons_per_atom": 4.1, "centre_eV": -5.42, "lower_mark_eV": -6.4, "upper_mark_eV": -4.4}}, "states_at_the_fermi_level_per_eV_per_atom": 0.38, "mean_states_per_eV_per_atom_in_ranges_from_the_fermi_level": {"−1.5 to 0 eV": 0.39, "−0.3 to 0 eV": 0.32, "0 to 0.3 eV": 0.36, "0 to 1.5 eV": 0.52}, "shares_at_the_fermi_level_percent": {"Zr 4d": 46, "Ti 3d": 33, "Ga 4p": 13, "N 2p": 3, "Ga 4s": 1, "the rest": 4}, "states_at_the_fermi_level_per_eV_per_atom_of_its_element": {"Zr 4d": 0.52, "Ti 3d": 0.75, "Ga 4s": 0.014, "Ga 4p": 0.19, "N 2p": 0.046}}, "structure": {"cell": {"a": 9.564, "b": 5.524, "c": 13.943, "beta": 103.27}, "sites": [["Zr", "8f", 0.1154, 0.0816, 0.0949], ["Zr", "8f", 0.217, 0.0848, 0.4051], ["Ti", "8f", 0.0572, 0.4155, 0.919], ["Ga", "4e", 0, 0.8694, 0.25], ["Ga", "8f", 0.143, 0.4402, 0.2491], ["N", "4c", 0.25, 0.25, 0], ["N", "8f", 0.081, 0.2571, 0.5]], "relaxed_in": "r²SCAN", "starting_structure": "a calculated one from the Open Quantum Materials Database"}, "ground_state": {"method": "r²SCAN", "program": "our DFT code", "energy_above_hull_meV_per_atom": 64, "magnetic_order": "none"}, "notes_on_the_results": {"notes": ["Within 1.5 eV of the Fermi level the density of states, per eV and atom and averaged over about 0.1 eV, is highest (0.69) at the upper end of that range. Within 1.5 eV of the Fermi level it is lowest (0.30) at −0.15 eV."]}, "run_times": {"this_property": ["Our DFT code, r²SCAN single point with density of states (24 atoms, 8×8×8 k-mesh, 14×14×14 k-mesh for the density of states): 2.8 min on 16 vCPUs (AMD EPYC)."]}}